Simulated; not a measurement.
{"formula": "Sr4MgRe2O12", "space_group": "R-3m", "property": "electronic permittivity and Born charges", "method": {"name": "HSE06 perturbation theory, with the ions held, on the structure from r²SCAN", "program": "dft", "known_error": "In our tests of HSE06 on 19 crystals without moments, the electronic permittivity was typically 2% from the measured one, and at worst 35% too low."}, "notes": ["The indices and the reflectance, at normal incidence, hold well below the gap and above the vibrations, and the polarisability is by Clausius and Mossotti's relation. A single permittivity is a mean over directions, and the single index and the reflectance follow from the mean electronic permittivity. The principal indices are listed lowest first, and the birefringence is their spread.", "Tensors have x along a and y in the plane of a and b, and a Born tensor is that of the atom at its site's listed position, with a row for each direction of the field. An element's sites are numbered in the structure's order.", "The values leave out spin–orbit coupling.", "The remaining notes are on the crystal's structure and ground state.", "The gap in r²SCAN is typically 20 to 30% too narrow, by our tests."], "caution": "Some of these results are doubtful; see the notes after them.", "structure": {"cell": {"a": 5.534, "c": 26.797}, "sites": [["Sr", "6c", 0, 0, 0.1324], ["Sr", "6c", 0, 0, 0.2915], ["Mg", "3a", 0, 0, 0], ["Re", "6c", 0, 0, 0.4206], ["O", "18h", 0.1591, 0.8409, 0.623], ["O", "18h", 0.1622, 0.8378, 0.4563]], "relaxed_in": "r²SCAN", "starting_structure": "a calculated one from the Materials Cloud three-dimensional crystals database, as copied in the data set Massive Atomic Diversity"}, "values": {"electronic_permittivity": 4.23, "refractive_index": 2.06, "principal_refractive_indices": [2.046, 2.06, 2.06], "birefringence": 0.014, "reflectance_below_the_gap": 0.119, "electronic_polarisability_Å3_per_formula_unit": 29.3, "electronic_permittivity_tensor": [[4.24, 0, 0], [0, 4.24, 0], [0, 0, 4.19]], "born_charges_e": [{"site": "Sr1", "mean": 2.88, "tensor": [[2.93, 0, 0], [0, 2.93, 0], [0, 0, 2.77]]}, {"site": "Sr2", "mean": 2.57, "tensor": [[2.61, 0, 0], [0, 2.61, 0], [0, 0, 2.5]]}, {"site": "Mg", "mean": 2.95, "tensor": [[2.96, 0, 0], [0, 2.96, 0], [0, 0, 2.94]]}, {"site": "Re", "mean": 7.2, "tensor": [[7.32, 0, 0], [0, 7.32, 0], [0, 0, 6.95]]}, {"site": "O1", "mean": -2.48, "tensor": [[-2.82, 0.6, -0.88], [0.6, -2.13, 0.51], [-0.83, 0.48, -2.48]]}, {"site": "O2", "mean": -2.23, "tensor": [[-2.72, 0.72, -0.72], [0.72, -1.89, 0.42], [-1.02, 0.59, -2.08]]}]}, "ground_state": {"method": "r²SCAN", "program": "dft", "energy_above_hull_meV_per_atom": 0, "magnetic_order": "none"}, "notes_on_the_results": {"notes": ["The structure's stability wasn't tested in HSE06. In r²SCAN a vibration at Γ is imaginary, at 95i cm⁻¹."]}, "run_times": {"this_property": ["HSE06 single point (19 atoms, 25 k-points): 13 s on 16 vCPUs (AMD EPYC).", "HSE06 DFPT permittivity and Born charges with their ground state (19 atoms, 25 k-points, further k-points of its own for the field's response): 71 s on 16 vCPUs (AMD EPYC).", "Together these used 22 vCPU-minutes."]}}